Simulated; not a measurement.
{"formula": "Sr(AsF6)F", "space_group": "P-1", "property": "spin–orbit splittings at the band edges", "method": {"name": "r²SCAN with spin–orbit coupling", "program": "dft", "known_error": "In our tests on 11 semiconductors with no atom heavier than tellurium, r²SCAN's split-off energies were typically 5% under the measured ones (in Carrier and Wei, arXiv:cond-mat/0403409), while its gaps are usually too narrow, and its spin splittings have had only one test against measurement (Sakano et al., arXiv:1205.3005)."}, "notes": ["The bands, and so the gap, were made self-consistent with spin–orbit coupling, with no atom moved.", "The crystal has an inversion, which with time reversal keeps every level twofold, so no band's spins are split.", "Coordinates of k are in the reciprocal axes of the conventional cell.", "The remaining notes are on the crystal's structure and ground state.", "The gap of a halide in r²SCAN is typically 25 to 35% too narrow, by our tests."], "caution": "The crystal's structure or ground state is in some doubt; see the notes after the results.", "structure": {"cell": {"a": 4.654, "b": 7.202, "c": 7.759, "alpha": 104.43, "beta": 84.95, "gamma": 98.4}, "sites": [["Sr", "2i", 0.2399, 0.3203, 0.337], ["As", "2i", 0.3333, 0.1844, 0.8161], ["F", "2i", 0.1051, -0.0289, 0.8239], ["F", "2i", 0.1914, 0.1811, 0.6139], ["F", "2i", 0.0735, 0.3196, 0.9322], ["F", "2i", 0.2549, 0.6012, 0.5863], ["F", "2i", 0.433, 0.6076, 0.2], ["F", "2i", 0.5272, 0.8094, 0.9808], ["F", "2i", 0.4057, -0.0434, 0.2968]], "relaxed_in": "r²SCAN", "starting_structure": "a guess, made by putting other elements into another crystal's structure, and relaxing or resizing it with learned potentials"}, "values": {"r²SCAN_gap_without_the_coupling_eV": 5.5, "r²SCAN_gap_with_the_coupling_eV": 5.5, "valence_top_at": "zone-boundary point k = (0, 0, 0.5)", "conduction_bottom_at": "Γ", "valence_spin_splitting_meV": 0, "valence_spin_splitting_coefficient_α_eV_Å": 0, "conduction_spin_splitting_meV": 0, "conduction_spin_splitting_coefficient_α_eV_Å": 0}, "ground_state": {"method": "r²SCAN", "program": "dft", "energy_above_hull_meV_per_atom": 0, "magnetic_order": "none"}, "notes_on_the_results": {"notes": ["Without the coupling, neither edge is a threefold level that lies clear of the other bands, so no split-off energy is given.", "The remaining notes are on the crystal's structure and ground state.", "The crystal's relaxation moved far from the starting structure."]}, "run_times": {"this_property": ["r²SCAN+SOC single point with band energies (18 atoms, 45 k-points, with a search for the band edges over many further k-points): 19 s on 16 vCPUs (AMD EPYC)."]}}